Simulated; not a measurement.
{"formula": "Ca2Rh3PdGa4", "space_group": "P-4m2", "property": "optical response and colour of a metal", "method": {"name": "r²SCAN", "program": "dft", "known_error": "In our tests on 21 metals, its reflectance near 633 nm missed the measured one by 4 percentage points in the median, but by 19 to 28 in copper, TiN and AuAl₂, and in an earlier test by 38 in VN."}, "notes": ["The spectrum is that of independent particles, without local fields or spin–orbit coupling. The free electrons' damping isn't calculated, but taken as 0.1 eV. The transitions between bands are smeared by 0.1 eV, and their lifetimes, which would smooth peaks and dips, are left out.", "A reflectance is a flat surface's at normal incidence, and the colour is that of its mirror reflection in daylight. They and ε are means over polarisations. The film is free-standing and has that mean ε, and the sunlight is AM1.5G. The sphere is far smaller than the wavelength, and a value for a range is a mean over photon energy.", "The lowest plasmon is taken as the first energy at which ε₁ rises through zero with an ε₂ under 2, or under 5 if that zero is sharp. The strongest peak of energy loss can lie far higher. Over 8 eV ε₁ often grazes zero, so the plasmon can be many eV wide, and another zero could have counted. Its energy hasn't been tested against measurement."], "values": {"unscreened_plasma_energy_of_free_electrons_eV": 4.1, "least_unscreened_plasma_energy_over_polarisations_eV": 3.3, "polarisation_of_plasmon_and_onset": "across c", "lowest_plasmon_eV": 13.28, "interband_onset_eV": null, "reflectance_percent": {"450 nm": 55, "550 nm": 61, "633 nm": 64, "650 nm": 65}, "permittivity_at_633_nm": {"ε1": -9.3, "ε2": 16}, "interband_ε2": {"0.5 eV": 72, "0.75 eV": 67, "1 eV": 44, "1.25 eV": 35, "1.5 eV": 26, "2 eV": 15, "3 eV": 8.8, "5 eV": 4.2}, "plasmonic_quality_−ε1/ε2_at_633_nm": 0.6, "colour_CIELAB": {"L*": 82, "a*": 0, "b*": 5, "C*": 5}, "sunlight_absorbed_by_an_opaque_piece_percent": 34, "daylight_through_a_10_nm_film_percent": 30, "width_of_hyperbolic_range_eV": 0.0, "absorption_of_a_small_sphere_in_water_um2_per_um3": {"400 to 700 nm": 22, "700 to 1350 nm": 4.4}, "mean_interband_ε2_from_800_to_2500_nm": 47}, "structure": {"cell": {"a": 4.23, "c": 10.132}, "sites": [["Ca", "2g", 0, 0.5, 0.2476], ["Rh", "1a", 0, 0, 0], ["Rh", "2g", 0, 0.5, 0.6285], ["Pd", "1b", 0.5, 0.5, 0], ["Ga", "1c", 0.5, 0.5, 0.5], ["Ga", "1d", 0, 0, 0.5], ["Ga", "2g", 0, 0.5, 0.8705]], "relaxed_in": "r²SCAN", "starting_structure": "a calculated one from the Alexandria database"}, "ground_state": {"method": "r²SCAN", "program": "dft", "energy_above_hull_meV_per_atom": 7, "magnetic_order": "none"}, "notes_on_the_results": {"notes": ["The free electrons' plasma energy is 4.10 eV (4.4 across c and 3.3 along c). The plasmon is given for light polarised across c, where the crystal conducts best. That polarisation's ε₁ first rises through zero at 5.01 eV, but with an ε₂ of 3.7 that is too damped to count as a plasmon. With such a loss a zero counts only if its width is under a fifth of its energy, and this one's width is 2.98 eV. The lowest zero that is sharp, or has little loss, is the plasmon at 13.28 eV.", "For light polarised across c, the ε₂ of the transitions between bands is already over 1 at 0.3 eV, the lowest energy that is looked at, so no onset is given. A clear window, in which it stays under 1 just above the plasmon, is looked for only where the plasmon lies under 5 eV.", "At 633 nm, depending on the polarisation, it reflects 63% across c and 67% along c, a contrast of 4 points.", "The absorption of a small sphere of it in water has no strong, clear peak between 0.5 and 5 eV, but rises to 79 μm² per μm³ by 5 eV. The sphere's plasmon needs ε₁ near −3.5 and a small ε₂.", "From 5.02 eV to 5.87 eV, ε₁ is negative for one polarisation and positive for another, and that is the widest of several such stretches. But to count as hyperbolic it has to be larger in size than ε₂ in both, and no such range is 0.05 eV wide. Within that stretch it comes nearest at 5.68 eV, where ε is 0.86 + 3.8i across c and −0.72 + 4.1i along c."]}, "run_times": {"this_property": ["r²SCAN single point with independent-particle optics (10 atoms, 300 k-points, 75-point k-mesh for the optics, 158 bands, k·p interpolation between the k-points): 78 s on 4 vCPUs (AMD EPYC)."]}}